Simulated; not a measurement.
{"formula": "RbPt2S3", "space_group": "P-3m1", "property": "refractive index and optical absorption", "method": {"name": "r²SCAN+rVV10 by independent particles, moved to HSE06's gap, without excitons, local fields, phonons or spin–orbit coupling", "program": "dft", "known_error": "In our tests on 54 crystals with direct gaps over 1.2 eV, it missed the refractive index measured below the gap by 3% on average, while Abbe numbers were about a quarter too high, and absorption near the edge was often only half the measured."}, "notes": ["If p, d or f levels of Pt form a band edge, spin–orbit coupling mixes them, which can brighten a weak or forbidden transition, though not one that parity forbids.", "The onsets share the error of HSE06's gap. In our tests on nine compounds of Pd, Pt or Ir without moments, none an oxide, fluoride or chloride, HSE06 missed the measured gap by 0.3 eV on average, either way.", "Coordinates of k are in the reciprocal axes of the conventional cell.", "The remaining notes are on the crystal's structure and ground state.", "The gap in r²SCAN+rVV10 is typically 20 to 30% too narrow, by our tests."], "caution": "Some of these results are doubtful; see the notes after them.", "values": {"refractive_index_at_long_wavelengths": 2.7, "electronic_permittivity": 7.29, "refractive_index_at_589_nm": 3.11, "refractive_index_at_589_nm_by_polarisation": {"across c": 3.38, "along c": 2.49}, "birefringence_at_long_wavelengths": 0.592, "birefringence_at_589_nm": 0.891, "abbe_number": null, "onset_of_direct_absorption_at_1_per_μm_eV": 2.32, "onset_above_band_gap_eV": 0.07, "onset_of_direct_absorption_at_10_per_μm_eV": 2.5, "direct_absorption_at_589_nm_per_μm": 0, "efficiency_of_an_ideal_solar_cell_0.5_μm_thick_by_direct_absorption_percent": 15.3}, "structure": {"cell": {"a": 7.069, "c": 6.64}, "sites": [["Rb", "2d", "1/3", "2/3", 0.4144], ["Pt", "1a", 0, 0, 0], ["Pt", "3e", 0.5, 0, 0], ["S", "6i", 0.1697, 0.8303, 0.8226]], "relaxed_in": "r²SCAN+rVV10", "starting_structure": "a calculated one, made by putting other elements into a structure from the Materials Project or the Crystallography Open Database and relaxing it with the learned potential PET-OMat"}, "ground_state": {"method": "r²SCAN+rVV10", "program": "dft", "energy_above_hull_meV_per_atom": 0, "magnetic_order": "none"}, "notes_on_the_results": {"notes": ["Every transition is moved up by 0.73 eV, which makes the least direct gap 2.32 eV, as in HSE06. The band gap in HSE06 is 2.25 eV, and without phonons nothing is absorbed between the two.", "The transition across r²SCAN+rVV10's least direct gap, at a point near k = (0.46, 0, 0.41), is weak: its Kane energy 2|p|²/m is 0.19 eV, as a mean over polarisations (0.19 across c and 0.20 along c). The first transition at that point whose mean Kane energy is 1 eV or more lies 0.93 eV higher.", "Up to 9 eV, the mean ε₂, smoothed by 0.1 eV, has 6 peaks, of which the lowest in energy and the most prominent are 4.8 at 2.7 eV, 9.8 at 3.4 eV, 8.9 at 4.2 eV and 6.8 at 7.9 eV.", "The mean index rises by 0.5136 from 656 to 486 nm, for an Abbe number of 4.1, which doesn't count, since the crystal absorbs at or near those wavelengths.", "Sunlight (AM1.5G) offers 9.8 mA/cm² above the band gap of 2.25 eV, of which a film 500 nm thick on a mirror, with no reflection at its front, absorbs 8.5 by direct transitions. With only the radiative loss of a perfect absorber with that gap, a film's efficiency would be 15.3%.", "Spin–orbit coupling, which is left out, narrows the least direct gap by 0.15 eV, and may move the onsets by as much."]}, "run_times": {"this_property": ["HSE06 single point with band energies (12 atoms, 48 k-points, bands at 2 k-points): 35 s on 16 vCPUs (Intel Xeon).", "r²SCAN+rVV10 single point with independent-particle optics (12 atoms, 80 k-points, 137 bands, k·p interpolation between the k-points): 77 s on 4 vCPUs (Intel Xeon).", "r²SCAN+rVV10 single point with independent-particle optics (12 atoms, 80 k-points, 1 k-point for the optics, 41 empty bands): 41 s on 4 vCPUs (Intel Xeon).", "Together these used 17 vCPU-minutes."]}}